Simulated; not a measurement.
{"material": "amorphous B₃₆Si₃₃Al₃₁ oxynitride with 36% N", "family": "silicate glasses and oxynitrides", "design": {"base": "B", "second": "Si", "second_percent": 33, "third": "Al", "third_percent": 31, "fourth": null, "fourth_percent": 0, "nitrogen": 36}, "nominal_atomic_percent": {"Al": 12.86, "B": 14.93, "N": 21.07, "O": 37.46, "Si": 13.69}, "method": "One cell of this glass, which learned potentials quenched from the melt and DFT then relaxed. One cell's values scatter about the glass's. Springs kept the hot anions from pairing. So fast a quench leaves more disorder than a real glass has, and the composition may really crystallise or unmix. VASP then calculated the cells in r²SCAN+rVV10 at one k-point, without spin. A cell counts as relaxed if no force is over 0.15 eV/Å. A learned potential proposes how the ions follow a strain or a field, and directions in which it slides are pinned. That can leave one cell's modulus a fifth too high. The moduli are Voigt's averages, an upper bound. Neighbours are counted within 1.32 times the cation's usual distance to its three nearest anions, and their means are over the cations. The mean bond length averages each kind of bond's median. The formation energy is from the elements' crystals and molecules, whose runs had their own cutoff and k-meshes, with no correction. The electrons' responses are plain r²SCAN's. The spectrum is of independent electrons on a finer mesh, with the empty bands raised by HSE06's shift. Tauc's line is fitted where α is 30,000 to 200,000 per cm, and no gap is given where it ends well below the cells' lowest transitions. The index is at 633 nm, from ε∞ in a finite field, with that spectrum's dispersion.", "check_against_measurements": {"summary": "Against measurements on dense films and bulk glasses of oxides and oxynitrides, this method's mean error, and its root-mean-square error in a change, were: density 1% low and 5% (45 cases); Young's modulus 18% low and 21% (29 cases); index 1% high and 3% (34 cases); dielectric constant κ 3% low and 37% (76 cases); Tauc gap 13% low and 23% (31 cases, and 1 with no value). Over amorphous materials of all sorts, they were 1% high and 2% for 50 bond lengths, and 1% high and 13% for 53 coordination numbers. No formation energy or thermal conductivity was compared.", "properties": {"density": {"bar": "met", "least_change_taken_as_resolved": "12%"}, "Young's modulus": {"bar": "missed, with an error in a change of 21% (23% among films), against a bar of 11% and 64% for predicting no change", "least_change_taken_as_resolved": "26%"}, "refractive index": {"bar": "missed, with an error in a change of 4.1% among films, against a bar of 3.5% and 19% for predicting no change", "least_change_taken_as_resolved": "7%"}, "dielectric constant κ": {"bar": "missed, with an error in a change of 37% (45% among films), against a bar of 15% and 90% for predicting no change", "least_change_taken_as_resolved": "57%"}, "Tauc gap": {"bar": "missed, with an error in a change of 23%, against a bar of 9% and 39% for predicting no change", "least_change_taken_as_resolved": "26%"}, "mean bond length": {"bar": "missed, with an error in a change of 2.7% among films, against a bar of 2% and 22% for predicting no change", "least_change_taken_as_resolved": "4%"}, "mean coordination number": {"bar": "missed, with an error in a change of 13% (15% among films), against a bar of 10% and 69% for predicting no change", "least_change_taken_as_resolved": "17%"}}}, "atoms_in_the_cell": {"Al": 13, "B": 14, "N": 21, "O": 37, "Si": 14}, "density_g_per_cm3": 2.665, "youngs_modulus_gpa": 138.43, "mean_coordination": 3.854, "mean_bond_length_angstrom": 1.673, "formation_energy_ev_per_atom": -2.163, "static_dielectric_constant": 6.466, "refractive_index": 1.723, "tauc_gap_ev": 5.203, "bulk_modulus_gpa": 104.82, "shear_modulus_gpa": 54.079, "electronic_dielectric_constant": 2.913, "hse06_gap_between_levels_at_gamma_ev": 4.901, "failures": [], "structure_from_the_learned_potential": {"cubic_cell_side_angstrom": 10.377, "positions_angstrom": {"Al": [[6.52, 2.639, 8.52], [2.89, 0.054, 4.963], [0.682, 9.366, 6.532], [8.601, 2.785, 2.987], [5.102, 2.583, 5.947], [10.261, 2.625, 8.357], [1.84, 4.164, 0.476], [6.534, 2.122, 1.127], [4.394, 0.454, 2.156], [1.549, 1.496, 2.9], [1.296, 7.711, 8.581], [9.484, 9.98, 9.427], [8.48, 3.698, 6.384]], "B": [[6.568, 10.106, 9.085], [4.644, 0.917, 8.153], [6.4, 2.191, 3.772], [4.451, 4.141, 9.371], [7.469, 0.253, 3.267], [8.127, 5.167, 1.385], [9.943, 6.929, 3.889], [5.707, 9.166, 5.626], [4.927, 7.4, 4.427], [1.245, 5.044, 4.65], [8.613, 5.06, 3.777], [5.984, 4.429, 2.572], [3.598, 2.684, 0.864], [8.577, 1.987, 0.015]], "N": [[5.994, 0.926, 8.489], [3.499, 3.709, 10.189], [0.842, 6.423, 4.525], [9.427, 1.439, 9.439], [8.944, 4.659, 2.438], [6.671, 5.373, 1.722], [6.785, 3.123, 6.794], [6.6, 3.152, 2.701], [4.526, 9.431, 0.962], [4.704, 1.924, 1.152], [7.113, 8.013, 1.378], [10.062, 7.851, 2.811], [4.67, 4.427, 5.868], [6.023, 7.761, 5.33], [3.64, 6.804, 4.833], [1.649, 8.997, 4.557], [5.492, 4.415, 8.607], [4.055, 1.767, 7.143], [7.608, 1.433, 3.963], [8.588, 6.418, 4.315], [3.533, 0.187, 8.84]], "O": [[0.222, 6.419, 8.949], [7.177, 5.638, 6.541], [8.368, 7.895, 6.577], [8.469, 1.835, 1.382], [7.401, 2.792, 10.041], [4.468, 9.632, 5.316], [6.183, 10.36, 2.563], [2.068, 0.056, 6.63], [0.51, 4.169, 5.37], [1.983, 5.845, 0.834], [6.963, 0.09, 0.135], [0.84, 10.368, 2.318], [2.823, 7.99, 9.712], [5.219, 7.435, 3.112], [5.634, 8.94, 9.089], [7.923, 9.692, 8.431], [3.136, 0.607, 3.271], [9.437, 9.032, 0.496], [2.433, 4.542, 4.173], [9.503, 10.082, 6.226], [10.314, 2.366, 3.515], [8.394, 3.989, 4.629], [9.76, 2.363, 6.416], [1.519, 2.176, 8.153], [8.412, 9.728, 2.965], [2.321, 8.122, 2.014], [4.8, 4.804, 3.186], [5.207, 1.977, 4.359], [9.231, 4.209, 8.049], [0.392, 9.217, 8.408], [6.724, 9.965, 6.118], [1.752, 1.7, 4.845], [1.659, 7.73, 6.791], [4.5, 6.719, 0.833], [0.387, 3.944, 9.894], [2.264, 2.686, 1.547], [8.578, 5.429, 0.086]], "Si": [[2.919, 7.133, 0.892], [3.916, 5.104, 4.534], [8.126, 9.491, 6.784], [5.874, 6.862, 1.742], [2.082, 7.452, 5.147], [0.394, 2.547, 5.109], [9.748, 5.14, 9.372], [5.925, 4.654, 6.947], [4.118, 9.257, 9.701], [2.608, 1.127, 7.732], [7.53, 6.951, 5.587], [1.129, 8.888, 2.866], [8.763, 8.567, 1.869], [6.213, 9.415, 1.125]]}}, "structure_relaxed_by_dft": {"cubic_cell_side_angstrom": 10.354, "positions_angstrom": {"Al": [[6.524, 2.661, 8.524], [2.88, 0.056, 4.953], [0.691, 9.345, 6.491], [8.579, 2.772, 2.973], [5.079, 2.588, 5.944], [10.23, 2.625, 8.326], [1.814, 4.157, 0.5], [6.534, 2.022, 1.103], [4.373, 0.462, 2.153], [1.538, 1.51, 2.893], [1.305, 7.7, 8.543], [9.481, 9.956, 9.399], [8.442, 3.695, 6.367]], "B": [[6.557, 10.103, 9.066], [4.646, 0.944, 8.152], [6.384, 2.172, 3.763], [4.44, 4.177, 9.378], [7.457, 0.248, 3.291], [8.115, 5.143, 1.368], [9.922, 6.911, 3.871], [5.686, 9.146, 5.622], [4.925, 7.374, 4.413], [1.237, 5.029, 4.64], [8.593, 5.035, 3.761], [5.968, 4.374, 2.532], [3.589, 2.688, 0.859], [8.598, 1.984, 0.033]], "N": [[5.995, 0.948, 8.483], [3.475, 3.732, 10.178], [0.844, 6.402, 4.492], [9.415, 1.432, 9.412], [8.936, 4.645, 2.425], [6.657, 5.329, 1.693], [6.746, 3.127, 6.783], [6.593, 3.101, 2.665], [4.511, 9.403, 0.973], [4.687, 1.915, 1.126], [7.105, 7.986, 1.358], [10.039, 7.83, 2.792], [4.652, 4.44, 5.857], [6.003, 7.742, 5.329], [3.628, 6.788, 4.782], [1.62, 8.983, 4.552], [5.487, 4.433, 8.612], [4.042, 1.788, 7.148], [7.59, 1.422, 3.982], [8.571, 6.393, 4.304], [3.522, 0.207, 8.842]], "O": [[0.242, 6.403, 8.901], [7.169, 5.623, 6.523], [8.361, 7.879, 6.564], [8.502, 1.801, 1.393], [7.409, 2.792, 10.041], [4.447, 9.61, 5.306], [6.16, 0.005, 2.557], [2.078, 0.049, 6.619], [0.515, 4.157, 5.385], [1.955, 5.842, 0.848], [6.933, 0.117, 0.163], [0.819, 0.008, 2.308], [2.818, 7.973, 9.686], [5.261, 7.371, 3.107], [5.62, 8.933, 9.074], [7.914, 9.669, 8.425], [3.111, 0.602, 3.263], [9.426, 9.019, 0.488], [2.422, 4.517, 4.152], [9.487, 10.072, 6.205], [10.288, 2.369, 3.518], [8.373, 3.962, 4.616], [9.717, 2.351, 6.412], [1.511, 2.192, 8.116], [8.376, 9.682, 2.975], [2.318, 8.123, 2.013], [4.789, 4.751, 3.16], [5.188, 1.982, 4.361], [9.206, 4.212, 8.015], [0.403, 9.203, 8.374], [6.709, 9.942, 6.115], [1.746, 1.694, 4.847], [1.68, 7.708, 6.77], [4.483, 6.697, 0.823], [0.376, 3.935, 9.87], [2.242, 2.683, 1.552], [8.565, 5.437, 0.072]], "Si": [[2.906, 7.122, 0.896], [3.908, 5.08, 4.498], [8.115, 9.476, 6.775], [5.875, 6.82, 1.712], [2.078, 7.433, 5.124], [0.383, 2.538, 5.114], [9.728, 5.139, 9.336], [5.903, 4.658, 6.944], [4.101, 9.247, 9.691], [2.6, 1.13, 7.723], [7.519, 6.935, 5.57], [1.11, 8.88, 2.855], [8.748, 8.546, 1.857], [6.195, 9.385, 1.135]]}}, "run_times": ["melt and quench on the learned potential PET-MAD-S 1.6 (with VASP's single points, to correct its pressure), 6 runs (99 to 101 atoms): 4,936 to 6,762 s each on 4 vCPUs (AMD EPYC, Intel Xeon).", "r²SCAN+rVV10 relaxation in VASP, 6 runs (99 to 101 atoms): 196 to 390 s each on 16 vCPUs (AMD EPYC, Intel Xeon).", "r²SCAN response to a field in VASP, 4 runs (99 to 101 atoms): 880 to 1,344 s each on 16 vCPUs (AMD EPYC).", "r²SCAN+rVV10 force constants in VASP, 4 runs (99 to 101 atoms): 413 to 624 s each on 16 vCPUs (AMD EPYC).", "r²SCAN+rVV10 elastic constants in VASP, 6 runs (99 to 101 atoms): 662 to 1,055 s each on 16 vCPUs (AMD EPYC, Intel Xeon).", "HSE06 levels in VASP, 4 runs (99 to 101 atoms): 85 to 147 s each on 16 vCPUs (AMD EPYC, Intel Xeon).", "r²SCAN optical spectrum in VASP, 4 runs (99 to 101 atoms): 324 to 653 s each on 16 vCPUs (AMD EPYC, Intel Xeon)."]}